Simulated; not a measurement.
{"formula": "Zr4TiN5", "space_group": "I4/m", "property": "optical response and colour of a metal", "method": {"name": "r²SCAN", "program": "dft", "known_error": "In our tests on 21 metals, its reflectance near 633 nm missed the measured one by 4 percentage points in the median, but by 19 to 28 in copper, TiN and AuAl₂, and in an earlier test by 38 in VN."}, "notes": ["The spectrum is that of independent particles, without local fields or spin–orbit coupling. The free electrons' damping isn't calculated, but taken as 0.1 eV. The transitions between bands are smeared by 0.1 eV, and their lifetimes, which would smooth peaks and dips, are left out.", "A reflectance is a flat surface's at normal incidence, and the colour is that of its mirror reflection in daylight. They and ε are means over polarisations. The film is free-standing and has that mean ε, and the sunlight is AM1.5G. The sphere is far smaller than the wavelength, and a value for a range is a mean over photon energy.", "The lowest plasmon is taken as the first energy at which ε₁ rises through zero with an ε₂ under 2, or under 5 if that zero is sharp. The strongest peak of energy loss can lie far higher."], "values": {"unscreened_plasma_energy_of_free_electrons_eV": 7.57, "least_unscreened_plasma_energy_over_polarisations_eV": 7.31, "polarisation_of_plasmon_and_onset": "none, as they are those of the mean ε", "lowest_plasmon_eV": 3.17, "interband_onset_eV": null, "width_of_clear_window_above_plasmon_eV": 0.0, "reflectance_percent": {"450 nm": 61, "550 nm": 83, "633 nm": 89, "650 nm": 90}, "permittivity_at_633_nm": {"ε1": -12, "ε2": 2.7}, "interband_ε2": {"0.5 eV": 29, "0.75 eV": 11, "1 eV": 6.0, "1.25 eV": 3.4, "1.5 eV": 2.8, "2 eV": 1.9, "3 eV": 1.4, "5 eV": 5.1}, "plasmonic_quality_−ε1/ε2_at_633_nm": 4.6, "colour_CIELAB": {"L*": 93, "a*": -2, "b*": 18, "C*": 18}, "sunlight_absorbed_by_an_opaque_piece_percent": 17, "daylight_through_a_10_nm_film_percent": 65, "width_of_hyperbolic_range_eV": 0.0, "absorption_of_a_small_sphere_in_water_um2_per_um3": {"400 to 700 nm": 60, "700 to 1350 nm": 1.2}, "mean_interband_ε2_from_800_to_2500_nm": 8.1}, "structure": {"cell": {"a": 7.159, "c": 4.53}, "sites": [["Zr", "8h", 0.2014, 0.3979, 0], ["Ti", "2a", 0, 0, 0], ["N", "2b", 0, 0, 0.5], ["N", "8h", 0.0983, 0.705, 0]], "relaxed_in": "r²SCAN", "starting_structure": "a calculated one from the Alexandria database"}, "ground_state": {"method": "r²SCAN", "program": "dft", "energy_above_hull_meV_per_atom": 49, "magnetic_order": "none"}, "notes_on_the_results": {"notes": ["The free electrons' plasma energy is 7.57 eV (7.3 across c and 8.1 along c). With the transitions between bands, the lowest plasmon lies at 3.17 eV, where the mean ε₁ rises through zero and ε₂, with the free electrons' part, is 1.6. By axis, the lowest plasmons are: 3.18 eV across c and 3.15 eV along c.", "The mean ε₂ of the transitions between bands is already over 1 at 0.3 eV, the lowest energy that is looked at, so no onset is given. It is over 1 at the plasmon, so no clear window, in which it would stay under 1, opens there.", "Between 0.5 and 5 eV, a small sphere of it in water absorbs with its most prominent peak at 2.68 eV, where its cross-section for each volume is 148 μm² per μm³ and ε is −3.3 + 1.9i. The sphere's plasmon needs ε₁ near −3.5 and a small ε₂."]}, "run_times": {"this_property": ["r²SCAN single point with independent-particle optics (10 atoms, 500 k-points, 64 empty bands): 38 min on 4 vCPUs (Intel Xeon 6975P-C)."]}}